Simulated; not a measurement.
{"formula": "BaSr2Hf2O7", "space_group": "I4/mmm", "property": "elastic stiffness", "method": {"name": "r²SCAN, from the stresses under strains of about 1% with the atoms relaxed, at 0 K", "program": "dft", "known_error": "In our tests of r²SCAN on semiconductors and insulators without moments, the bulk modulus was typically 6% from the measured one (167 crystals), and the shear modulus 4%, mostly too high (57)."}, "notes": ["The constants are the independent ones, in Voigt's notation, with x along a and y in the plane of a and b.", "The first three moduli are a polycrystal's, as Hill's means of Reuss's and Voigt's bounds, and they give the sound speeds and the Debye temperature. The hydrostatic bulk modulus is a single crystal's, in the limit of zero pressure. The minimum conductivity is Cahill's estimate of what vibrations alone would carry in the same solid fully disordered, at high temperature, and isn't the crystal's.", "An elastically stable crystal can still have unstable vibrations.", "The values leave out spin–orbit coupling.", "The remaining notes are on the crystal's structure and ground state.", "The gap in r²SCAN is typically 20 to 30% too narrow, by our tests."], "values": {"bulk_modulus_GPa": 145, "shear_modulus_GPa": 86.7, "young_modulus_GPa": 217, "poisson_ratio": 0.25, "elastically_stable": true, "elastic_constants_GPa": {"C11": 299, "C12": 63.5, "C13": 78.8, "C33": 268, "C44": 74.0, "C66": 77.5}, "density_g_per_cm3": 7.21, "hydrostatic_bulk_modulus_GPa": 145, "bulk_modulus_bounds_GPa": [145, 145], "shear_modulus_bounds_GPa": [85.2, 88.1], "universal_anisotropy_index": 0.17, "bulk_over_shear_modulus": 1.68, "young_moduli_along_x_y_z_GPa": [270, 270, 234], "linear_compressibilities_along_x_y_z_per_TPa": [2.23, 2.23, 2.42], "longitudinal_sound_speed_km_per_s": 6.01, "transverse_sound_speed_km_per_s": 3.47, "mean_sound_speed_km_per_s": 3.85, "debye_temperature_K": 465, "minimum_lattice_thermal_conductivity_W_per_m_K": 1.2}, "structure": {"cell": {"a": 4.137, "c": 21.031}, "sites": [["Ba", "2a", 0, 0, 0], ["Sr", "4e", 0, 0, 0.1869], ["Hf", "4e", 0, 0, 0.3986], ["O", "2b", 0, 0, 0.5], ["O", "4e", 0, 0, 0.301], ["O", "8g", 0, 0.5, 0.1008]], "relaxed_in": "r²SCAN", "starting_structure": "a calculated one, made by putting other elements into a structure from the Materials Project or the Crystallography Open Database and relaxing it with the learned potential PET-OMat"}, "ground_state": {"method": "r²SCAN", "program": "dft", "energy_above_hull_meV_per_atom": 12, "magnetic_order": "none"}, "run_times": {"this_property": ["r²SCAN relaxation in a fixed cell for the elastic constants, 2 runs (12 atoms, 100 k-points): 16 s (7 steps) and 16 s (6 steps) on 16 vCPUs (AMD EPYC).", "r²SCAN relaxation in a fixed cell for the elastic constants, 3 runs (12 atoms, 100 k-points): from 17 s (3 steps) to 34 s (6 steps) on 4 vCPUs (AMD EPYC), summing to 84 s.", "Together these used 14 vCPU-minutes."]}}